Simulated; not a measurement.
{"formula": "NiBi3Te", "space_group": "P2_1/m", "property": "electric field gradients and quadrupole couplings", "method": {"name": "r²SCAN+rVV10", "program": "our DFT code", "known_error": "In our tests on 74 crystals, 83 quadrupole couplings of various elements lay typically 10% from the measured ones, and within 25% four times in five, though small ones can be far off."}, "notes": ["The gradients are for atoms at rest. Vzz is the tensor's principal value of largest size. A coupling is the size of eQVzz/h, for the isotope's tabulated quadrupole moment Q (Stone, IAEA, INDC(NDS)-0833, 2021, and for Bi arXiv:2503.19488). A site's number counts its element's sites in the structure's order. The gradients are calculated with harder PAW data than usual, which can change the gradients at elements other than Bi by about a tenth.", "Spin–orbit coupling is left out, which can move the gradients at and beside Bi and Te. In our tests it moved some heavy elements' by next to nothing, and Bi's in Bi₂Se₃ by over half.", "The gradient at Ni is less sure than the known error says. In our repeats of gradients over 0.3 × 10²¹ V/m² that passed our other checks, our DFT code's and VASP's sizes differed by over a quarter at 17 of 48 sites of Ni and 12 of 44 of Ir, against 4% of all others."], "caution": "Some of these results are doubtful; see the notes after them.", "values": {"sites": {"Ni": {"Vzz_1e21_V_per_m2": 1.35, "asymmetry": 0.03, "isotope": "61Ni", "quadrupole_coupling_size_MHz": 5.29, "highest_NQR_line_MHz": 2.65}, "Bi1": {"Vzz_1e21_V_per_m2": -35.9, "asymmetry": 0.24, "Vzz_axis": "at 24° to its shortest bond (to Ni)", "isotope": "209Bi", "quadrupole_coupling_size_MHz": 366, "highest_NQR_line_MHz": 60.7}, "Bi2": {"Vzz_1e21_V_per_m2": 22.0, "asymmetry": 0.09, "Vzz_axis": "along a", "isotope": "209Bi", "quadrupole_coupling_size_MHz": 225, "highest_NQR_line_MHz": 37.5}, "Bi3": {"Vzz_1e21_V_per_m2": 44.1, "asymmetry": 0.25, "Vzz_axis": "at 75° to its shortest bond (to Ni)", "isotope": "209Bi", "quadrupole_coupling_size_MHz": 450, "highest_NQR_line_MHz": 74.6}, "Te": {"Vzz_1e21_V_per_m2": -35.4, "asymmetry": 0.85}}}, "structure": {"cell": {"a": 8.301, "b": 4.133, "c": 8.99, "beta": 114.22}, "sites": [["Ni", "2e", 0.0275, 0.25, 0.4198], ["Bi", "2e", 0.1271, 0.25, 0.1677], ["Bi", "2e", 0.1697, 0.25, 0.7654], ["Bi", "2e", 0.738, 0.25, 0.4854], ["Te", "2e", 0.5869, 0.25, 0.8096]], "relaxed_in": "r²SCAN+rVV10", "starting_structure": "a calculated one from the Alexandria database"}, "ground_state": {"method": "r²SCAN+rVV10", "program": "our DFT code", "energy_above_hull_meV_per_atom": 68, "magnetic_order": "none"}, "notes_on_the_results": {"notes": ["By Löwdin's projections, Bi1's p orbital along the axis of Vzz holds 1.10 electrons, and the two across it 0.93 each on average; Bi2's p orbital along the axis of Vzz holds 0.97 electrons, and the two across it 1.08 each on average; Bi3's p orbital along the axis of Vzz holds 0.88 electrons, and the two across it 1.07 each on average. These counts move charge from anions to cations, so they compare only between sites with like neighbours, and to about 0.03 electron. In our tests an imbalance of under 0.2 electron followed the gradient poorly.", "At Ni and Te, a coarser mesh of k-points may change the gradient by up to a quarter, or by 0.04 × 10²¹ V/m² where it is small.", "Where the asymmetry is near 1, Vzz's sign and axis say little."]}, "run_times": {"this_property": ["Our DFT code, r²SCAN+rVV10 single point with electric field gradients, 2 runs (10 atoms, 800 eV cutoff): 1.7 min (672 k-points) and 3.0 min (1,386 k-points) on 16 vCPUs (AMD EPYC).", "Our DFT code, r²SCAN+rVV10 single point (10 atoms, 324 k-points): 22 s on 16 vCPUs (AMD EPYC).", "Together these used 81 vCPU-minutes."]}}